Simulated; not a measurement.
{"formula": "PdPt6Cu5", "space_group": "P2/m", "property": "relaxed structure and formation energy", "method": {"name": "r²SCAN", "program": "our DFT code", "known_error": "On alloys and other crystals with few anions or none in our tests, it missed measured formation enthalpies by 0.05 eV per atom and volumes by 1.5% on average. Its competing phases and elements may have used any of our builds. Put on one zero, their energies agreed within 0.13 meV per atom in nine of ten, but about one magnetic run in fifty ended in another state."}, "notes": ["A learned potential took the relaxation's first steps, and DFT finished it. No distortion of lower symmetry was looked for, except any that an order of spins or orbitals brings, so the crystal may be unstable against one.", "The values with spin–orbit coupling rest on a further run, with no atom moved. All the others leave it out. In our tests on six compounds, our DFT code and VASP differed by 0.01 eV per atom on average in the coupling's effect on the formation energy.", "The hull is built from a list of measured and predicted phases of these elements, in the same method. Most of those were relaxed by a learned potential and then loosely by DFT, which in a few left the potential's cell as it was.", "In our tests the cohesive energies of 22 transition metals missed by 0.4 eV per atom on average, and a compound carries its elements' errors in proportion.", "The states at the Fermi level are averaged over about 0.1 eV.", "A label such as Pt1 counts that element's sites, in the structure's order.", "The formation energy is relative to fcc Pd (ferromagnetic in r²SCAN, unlike the real metal; the moments lower that metal by about 10 meV per Pd atom), fcc Pt and fcc Cu.", "Our list of phases has no other structure of this formula, so none was compared."], "values": {"formation_energy_eV_per_atom": -0.129, "energy_above_hull_meV_per_atom": 35, "cohesive_energy_eV_per_atom": 4.93, "band_gap_eV": 0.0, "states_at_fermi_level_per_eV_per_atom": 0.86, "unenhanced_sommerfeld_coefficient_mJ_per_K2_per_mol_of_atoms": 2.03, "density_g_per_cm3": 15.99, "volume_Å3_per_atom": 13.8, "magnetic_order": "none", "formation_energy_with_spin_orbit_eV_per_atom": -0.117, "band_gap_with_spin_orbit_eV": 0.0, "states_at_fermi_level_with_spin_orbit_per_eV_per_atom": 0.91, "dimensions_of_bonding": 3, "is_polar": false, "nearest_neighbours_Å": {"Pt–Cu": 2.63, "Pd–Pt": 2.69}, "neighbours": {"Pd": "8 Pt (4 at 2.69 and 4 at 2.72 Å) and 4 Cu (2 at 2.71 and 2 at 2.72 Å) [cuboctahedron]", "Pt1": "6 Cu (2 at 2.66, 2 at 2.67 and 2 at 2.69 Å), 4 Pt (1 at 2.67, 2 at 2.73 and 1 at 2.77 Å) and 2 Pd at 2.69 Å [cuboctahedron]", "Pt2": "7 Cu at 2.63 to 2.71 Å, 4 Pt at 2.70 to 2.74 Å and 1 Pd at 2.72 Å [cuboctahedron]", "Cu1": "8 Pt (4 at 2.67 and 4 at 2.71 Å), 2 Cu at 2.70 Å and 2 Pd at 2.72 Å [cuboctahedron]", "Cu2": "8 Pt at 2.64 to 2.70 Å, 1 Pd at 2.71 Å and 3 Cu (2 at 2.72 and 1 at 2.76 Å) [cuboctahedron]", "Cu3": "8 Pt (2 at 2.63, 4 at 2.66 and 2 at 2.68 Å) and 4 Cu (1 at 2.70, 2 at 2.72 and 1 at 2.79 Å) [cuboctahedron]"}, "lowest_mixture_of_other_formulas": [{"formula": "PtCu", "space_group": "R-3m", "share_of_atoms": 0.667, "formation_energy_eV_per_atom": -0.184, "structure_is_from": "the Materials Project"}, {"formula": "PdPt2Cu", "space_group": "Imma", "share_of_atoms": 0.333, "formation_energy_eV_per_atom": -0.122, "structure_is_by_analogy": true}], "energy_above_that_mixture_meV_per_atom": 35}, "structure": {"cell": {"a": 4.612, "b": 5.449, "c": 6.596, "beta": 92.13}, "sites": [["Pd", "1a", 0, 0, 0], ["Pt", "2j", 0.5, 0.2546, 0], ["Pt", "4o", 0.1764, 0.2519, 0.3391], ["Cu", "1b", 0, 0.5, 0], ["Cu", "2m", 0.3288, 0, 0.6673], ["Cu", "2n", 0.3261, 0.5, 0.6684]], "relaxed_in": "r²SCAN", "before_relaxation": {"source": "a calculated one from the Alexandria database", "space_group": "P2/m", "cell": {"a": 4.632, "b": 5.542, "c": 6.658, "beta": 92.86}, "sites": [["Pd", "1a", 0, 0, 0], ["Pt", "2j", 0.5, 0.2549, 0], ["Pt", "4o", 0.1761, 0.2518, 0.3388], ["Cu", "1b", 0, 0.5, 0], ["Cu", "2m", 0.3292, 0, 0.6674], ["Cu", "2n", 0.3258, 0.5, 0.6682]]}}, "notes_on_the_results": {"notes": ["No lower state came from starting with parallel or opposed spins."]}, "run_times": {"relaxation_and_ground_state": ["The learned potential PET-MAD, first guess at the structure, which DFT may not use (12 atoms): 12 s on 4 vCPUs (AMD EPYC).", "Our DFT code, r²SCAN single point, 4 runs (12 atoms): from 25 s (60 k-points, spin-polarised) to 26 s (200 k-points, light settings) on 4 vCPUs (Intel Xeon), summing to 1.7 min.", "Our DFT code, r²SCAN single point, 15 runs: from 7 s to 23 s (both of those: 12 atoms, 200 k-points, spin-polarised, light settings) on 16 vCPUs, summing to 3.5 min.", "Our DFT code, r²SCAN relaxation (12 atoms, 240 k-points, 7 steps): 27 s on 16 vCPUs (Intel Xeon).", "Our DFT code, r²SCAN single point with band energies (12 atoms, 288 k-points, bands at 344 k-points): 21 s on 16 vCPUs (Intel Xeon).", "Our DFT code, r²SCAN single point with density of states (12 atoms, 126 k-points, 1,008-point k-mesh for the density of states): 8 s on 16 vCPUs (AMD EPYC).", "Our DFT code, r²SCAN+SOC single point with density of states (12 atoms, 126 k-points, 1,008-point k-mesh for the density of states): 69 s on 16 vCPUs (AMD EPYC).", "Together these used 96 vCPU-minutes."]}}